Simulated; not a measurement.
{"step": "SiCl3N(C(CH3)(NCH(CH3)2))(CH(CH3)2)* → SiCl2N(C(CH3)(NCH(CH3)2))(CH(CH3)2)* + Cl*", "face": "NiSi(010)", "about": "Part of a network of reactions for the thermal atomic layer deposition of NiSi on itself. The slab was cut from the crystal at rev-vdW-DF2's lattice (a = 5.156, b = 3.364, c = 5.600 Å), and is 6.7 Å thick, with its lowest 40% of atoms held and Ni and Si outermost. In rev-vdW-DF2 its surface energy is 16% above that of the lowest face that was tried, (111), at chemical potentials midway between those of the film's equilibria with its two neighbouring solids. In rev-vdW-DF2's tests of this slab with Cl, CO and an adatom, a finer k-mesh than the energies' moved an energy of adsorption by up to 0.01 eV (0.9%), a wider cell (where the site was the same) by 0.05 eV (3.9%), and more held layers by 0.03 eV (2.3%), where the percentages are of those energies' mean size. Large adsorbates in the wide cell also shift the top atoms sideways, by up to 0.5 Å, which those tests don't cover. ", "method": "Plane-wave PAW DFT in our DFT code. rev-vdW-DF2 made the structures and vibrations, from starts that learned potentials proposed, and r²SCAN+rVV10, optB88-vdW and RPBE are single points on those structures. optB88-vdW is close kin to rev-vdW-DF2, so their agreement shows little, and RPBE has no dispersion, so it binds large fragments too weakly. A star marks what is adsorbed. Each fragment is alone in its cell on a clean face, where a film that grows is crowded and rough. Energies are electronic, with no zero-point energy unless they say so. The slab is Ni60Si60, with its lowest 48 atoms held, in a cell of 1.73 nm² by 25 Å, with a dipole correction. Its k-mesh is 2×2 shifted for structures and 3×3 shifted for energies, which are extrapolated from a Gaussian smearing of 0.2 eV. Each energy had a search for lower electronic states. rev-vdW-DF2's also tested for a magnet, and the other methods have spin only where it found one. Wavenumbers are with the slab held still, so by the reduced mass the stretch of a bond to one of its atoms is too low, by up to about half where that atom is much the lighter. Reactants and products are each at their lowest found, and apart, from runs that aren't among those timed here. For a metal complex that any cycle doses, a whole silane, H2, O2, O3 and N2O, that is only among the forms in which it lands from the gas. Free molecules and solids were relaxed in rev-vdW-DF2 too, in cells and meshes of their own, and each method has one cutoff for them and the slab. Atoms count as bonded within 1.22 times the sum of their covalent radii plus 0.1 Å, and hollows of different stacking aren't told apart.", "search": "The learned potential PET-MAD began 18 scans and 40 guesses with the bonds half made, and refined the lowest, which it also tried at 24 other places. Another learned potential climbed from 32 copies of the lowest tops. DFT tried 2 of the lowest paths, and a lower one may exist. Moves between sites and conformers are taken to be faster than the step. One calculator jumped between all these structures, which is the likely cause of any warning on its trajectory's energy.", "known_errors": ["Against 15 barriers of small molecules on Ru, Rh, Ir and NiAl, derived from measurements (three are those of functionals that match molecular beams, one of them RPBE), the mean absolute error was 0.41 eV (46% of the mean size) in rev-vdW-DF2, 0.50 (55%) in r²SCAN+rVV10, 0.35 (39%) in optB88-vdW and 0.16 (18%) in RPBE. On average rev-vdW-DF2 put the 7 from the gas 0.56 eV (77%) too low, the 5 splittings on the surface 0.29 eV (31%) too low and the 3 recombinations 0.28 eV (22%) too high. In rev-vdW-DF2, 29 differences between them of over 0.2 eV (0.87 on average) were 58% off, and 86% had the right sign. So rev-vdW-DF2 missed our pass mark (0.2 eV and 25%, with differences under 50% off and 85% right in sign). RPBE met it. Trends between faces are barely tested. No measured case had a halogen, a precursor or a large ligand, or was on Mo or a silicide.", "A random 162 steps were searched again on PET-MAD alone, about three times as hard and from another seed. In rev-vdW-DF2 its top was over 0.1 eV lower (about 14% of a typical barrier) in 24, and that much higher in 11. Only 10 of the lower ones were converged saddles that lead to the products, and those were at most 0.5 eV lower.", "As a test of the program alone, VASP made r²SCAN+rVV10 single points on the same structures for 1099 steps of smaller fragments without spin. Its barriers differed from our DFT code's by a mean 0.004 eV (0.6% of their mean size), and by at most 0.03."], "outcome": "The top is a saddle that was converged on DFT's forces, with a negative curvature along its mode. DFT relaxations from its two sides gave the structures before and after it. Those could stop at 0.05 eV/Å, so either may be a shelf and no true minimum.", "top_above_the_reactants_eV": {"rev-vdW-DF2": 0.56, "r²SCAN+rVV10": 0.61, "optB88-vdW": 0.59}, "top_above_the_free_molecule_eV": {"rev-vdW-DF2": -0.75, "r²SCAN+rVV10": -1.02, "optB88-vdW": -0.84, "RPBE": 2.0, "range": "3.02 eV, 262% of their mean size (0.27 eV without RPBE)", "signs": "differ, but only by RPBE's"}, "reaction_energy_eV": {"rev-vdW-DF2": -1.36, "r²SCAN+rVV10": -1.52, "optB88-vdW": -1.33, "signs": "agree"}, "rates": {"about": "By transition-state theory, at kT/h over the highest in free energy of the top and the two sides, with no tunnelling, diffusion or count of equivalent paths. Where two fragments meet, a constant is per site, and is to be multiplied by both coverages. The adsorbate's atoms vibrate harmonically on a rigid slab, with imaginary modes and those under 50 cm⁻¹ raised to that, which understates the entropy of what is loosely bound.", "°C": [200, 300, 400], "forward": {"rev-vdW-DF2_zero_point_change_to_the_top_eV": -0.02, "rev-vdW-DF2_prefactor_over_the_top_at_300_°C_per_s": "1.2e+12", "log10_rate_constant_per_s": {"rev-vdW-DF2": [6.3, 7.3, 8.1], "r²SCAN+rVV10": [5.7, 6.9, 7.7], "optB88-vdW": [6.0, 7.1, 7.9], "RPBE": [-2.0, 0.5, 2.2], "range": [8.3, 6.8, 5.9], "range_without_RPBE": [0.6, 0.4, 0.4]}}, "backward": {"rev-vdW-DF2_zero_point_change_to_the_top_eV": 0.0, "rev-vdW-DF2_prefactor_over_the_top_at_300_°C_per_s": "1.6e+12", "log10_rate_constant_per_s": {"rev-vdW-DF2": [-8.3, -4.7, -2.2], "r²SCAN+rVV10": [-10.5, -6.5, -3.7], "optB88-vdW": [-8.2, -4.6, -2.1], "RPBE": [-8.7, -5.0, -2.5], "range": [2.3, 1.9, 1.6], "range_without_RPBE": [2.3, 1.9, 1.6]}}, "from_the_gas": {"about": "Of an ideal gas that is trapped at every collision, and then either leaves or takes this step, on 15 sites a nm².", "collisions_per_site_and_s_at_10_Pa": [4900.0, 4400.0, 4100.0], "log10_chance_per_collision": {"rev-vdW-DF2": [-0.2, -1.3, -2.2], "r²SCAN+rVV10": [0.0, 0.0, -0.4], "optB88-vdW": [0.0, -0.6, -1.5], "RPBE": [-29.1, -25.4, -22.7], "range": [29.1, 25.4, 22.3], "range_without_RPBE": [0.2, 1.3, 1.8]}}}, "in_rev-vdW-DF2": {"apart": {"SiCl3N(C(CH3)(NCH(CH3)2))(CH(CH3)2)*": "C to 1 Si; N to 1 Si", "SiCl2N(C(CH3)(NCH(CH3)2))(CH(CH3)2)*": "C to 1 Si; N to 1 Si; N to 1 Ni; Si to 2 Ni", "Cl*": "Cl to 1 Si"}, "along_the_path": {"before": {"eV_against_the_top_on_the_structures_mesh": -0.32, "parting_Si28–Cl29_Å": 2.09, "bonded": "C to 1 Si; N to 1 Si"}, "top": {"eV_against_the_top_on_the_structures_mesh": 0.0, "parting_Si28–Cl29_Å": 2.22, "bonded": "C to 1 Si; N to 1 Si; Si to 1 Ni; Cl to 1 Ni (×2)"}, "after": {"eV_against_the_top_on_the_structures_mesh": -1.33, "parting_Si28–Cl29_Å": 3.78, "bonded": "C to 1 Si; N to 1 Si; Si to 1 Ni and 1 Si; Cl to 1 Si; Cl to 1 Ni"}}, "at_the_top": {"bonds_to_the_slab_Å": {"C5–Si(s)": [2.01], "N6–Si(s)": [1.77], "Si28–Ni(s)": [2.49], "Cl29–Ni(s)": [2.48], "Cl30–Ni(s)": [2.47]}, "own_bonds_Å": {"C1–C5": 1.53, "C5–N6": 1.48, "N6–C7": 1.51, "C7–C9": 1.53, "C7–C13": 1.54, "C5–N17": 1.52, "N17–C18": 1.49, "C18–C20": 1.53, "C18–C24": 1.54, "N17–Si28": 1.74, "Si28–Cl29": 2.22, "Si28–Cl30": 2.23, "Si28–Cl31": 2.12}, "bader_charge_e": -1.61, "bader_charges_e": {"C1": 0.01, "C5": 0.06, "N6": -1.37, "C7": 0.31, "C9": 0.01, "C13": -0.0, "N17": -1.4, "C18": 0.33, "C20": 0.01, "C24": 0.02, "Si28": 2.43, "Cl29": -0.67, "Cl30": -0.66, "Cl31": -0.72}, "work_function_eV": {"clean": 5.02, "with_it": 4.62}, "d_band_centre_of_the_bonded_atoms_when_clean_eV": -1.77, "largest_move_of_a_slab_atom_Å": 0.23, "wavenumbers_cm-1": "43i 47 56 72 83 90 111 114 127 146 147 156 161 181 191 205 209 213 222 223 248 254 270 288 322 330 357 363 381 399 418 439 464 472 523 533 608 669 824 836 872 875 888 907 909 922 930 956 1018 1051 1060 1090 1097 1110 1127 1148 1161 1289 1306 1324 1331 1340 1345 1349 1357 1367 1398 1407 1417 1424 1427 1433 1438 1439 1445 1460 2838 2851 2865 2940 2949 2964 2968 2973 2996 3003 3007 3016 3024 3029 3040 3044 3050", "structure_Å": "C1 0.00 0.00 2.54; H2 0.73 -0.58 1.94; H3 0.00 -0.42 3.56; H4 0.37 1.03 2.61; C5 -1.39 -0.08 1.90; N6 -1.78 -1.49 1.71; C7 -1.55 -2.45 2.85; H8 -1.57 -1.85 3.77; C9 -2.69 -3.47 2.94; H10 -2.60 -4.06 3.86; H11 -2.65 -4.19 2.09; H12 -3.68 -2.99 2.91; C13 -0.20 -3.20 2.85; H14 -0.13 -3.87 1.97; H15 0.66 -2.53 2.84; H16 -0.14 -3.84 3.74; N17 -2.39 0.74 2.69; C18 -3.26 0.05 3.69; H19 -3.38 -0.95 3.25; C20 -4.68 0.63 3.76; H21 -4.70 1.63 4.20; H22 -5.14 0.66 2.76; H23 -5.29 -0.03 4.39; C24 -2.67 -0.09 5.10; H25 -3.18 -0.90 5.63; H26 -1.59 -0.31 5.08; H27 -2.80 0.84 5.67; Si28 -2.25 2.47 2.53; Cl29 -4.16 3.48 2.01; Cl30 -0.26 3.44 2.26; Cl31 -2.36 3.20 4.51; Si(s) -1.64 0.84 0.13; Si(s) -1.81 -2.20 0.09; Ni(s) -2.62 3.00 0.13; Ni(s) -0.41 4.54 0.06"}}, "notes": ["SiCl3N(C(CH3)(NCH(CH3)2))(CH(CH3)2)* is taken as it lands from the gas, with no full bond from its Si to the slab. A form with one may be much lower, and may be the one in which it lands on another face.", "Whatever has over nine atoms other than H is in a wider cell than the rest. Each energy is taken against its own cell's clean slab.", "In RPBE the reactant lies above the free molecule at this structure, so that method's rates here mean little."], "run_times": ["a search for a fragment's poses with the learned potential PET-MAD (151 atoms): 3,042 s on 16 vCPUs (Intel Xeon).", "a search for a step's saddles with the learned potential PET-MAD (151 atoms): 1,834 s on 16 vCPUs (AMD EPYC).", "rev-vdW-DF2 search for a saddle and its ends in our DFT code, with the learned potential PET-MAD choosing the steps (151 atoms): 1,044 s on 16 vCPUs (AMD EPYC).", "rev-vdW-DF2 relaxation of a slab in our DFT code (120 atoms): 128 s on 16 vCPUs (Intel Xeon).", "rev-vdW-DF2 single point on a slab in our DFT code, with a search for lower electronic states, 3 runs (120 to 151 atoms): 95 to 1,565 s each on 16 vCPUs (Intel Xeon).", "r²SCAN+rVV10 single point on a slab in our DFT code, with a search for lower electronic states, 2 runs (120 to 151 atoms): 472 to 1,038 s each on 16 vCPUs (Intel Xeon).", "optB88-vdW single point on a slab in our DFT code, with a search for lower electronic states, 2 runs (120 to 151 atoms): 96 to 124 s each on 16 vCPUs (AMD EPYC).", "RPBE single point on a slab in our DFT code, with a search for lower electronic states, 2 runs (120 to 151 atoms): 119 to 266 s each on 16 vCPUs (Intel Xeon).", "searches for saddles and their ends with a learned potential, and not DFT (151 atoms): 47 s on one shared H100.", "rev-vdW-DF2 force constants of an adsorbate by finite differences in our DFT code, 6 runs (151 atoms): 829 to 3,675 s each on 16 vCPUs (AMD EPYC, Intel Xeon)."]}